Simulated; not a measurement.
{"material": "amorphous SiO₂/largely crystalline HfO₂ with an oxide layer of 75% Nb and 25% Y", "family": "dipole layers between amorphous silica and largely crystalline hafnia", "design": {"dopant": "Y", "codopant": "Nb", "share": 75}, "added_cations_1e14_per_cm2": {"Nb": 5.44, "Y": 1.81}, "method": "Learned potentials made this structure. NEP89 quenched the two films, and PET-MAD relaxed them, and then, with every mass set to 25 u, melted the middle of the stack at 5000 K, held it at 3200 K for 4.5 ps, cooled it to 1400 K in 9 ps and then to 100 K, and relaxed it. r²SCAN at 500 eV (PAW, Γ point, dipole correction) then relaxed it for up to 12 steps, towards 0.12 eV/Å. Atoms tagged 0 stayed where the potentials put them, and those tagged 2 moved as one body. The undoped stacks' and crystalline oxides' values were calculated beforehand in the DFT code, with the same PAW files. A threshold shift is the vacuum step of a blank, which is the same stack with a layer of HfO₂, less this stack's.", "check_against_measurements": "This method missed its check: for six elements, differences between mean shifts were 0.32 V off, where 0.25 was allowed and predicting no change gives 0.44. That supports a large change's direction, and not its size. The other quantities are unchecked. No measured shift was compared for Nb. Measured with Y alone, in other stacks: −0.14 V for 0.1 nm of its oxide, and −0.22 V for 0.7 nm (Zheng et al., IEEE Transactions on Electron Devices, 2022).", "limits": "There is no silicon channel, gate metal or fixed charge, and the layer was put at the interface by hand. The potentials have no explicit long-range electrostatics. PET-MAD's energies favour large dipoles more than r²SCAN's do, so it probably exaggerates differences between layers. The slab's free faces can set its gap. The melt's height is fixed by an assumed volume for each oxide, which the added thickness mostly repeats.", "note": "This is one small glass. Its step scatters from glass to glass by 0.6 to 1.2 V, depending on the layer, so only the mean of many is a prediction. A state's shares are as the DFT code divides it among the atoms, and another division would give other shares.", "zero_of_the_shifts": "The blank only adds HfO₂ to HfO₂, which should shift nothing, yet its vacuum step lies 0.26 ± 0.05 V from that of the stack with no layer, for an unknown cause. So the zero of these shifts is unsure by about that much, and those from the blank were mostly more negative than the measured ones. This layer's mean shift is negative from the blank and positive from the stack with no layer, so the calculation doesn't show which way it moves a threshold.", "threshold_shift_of_all_cells_V": {"mean": -0.268, "standard_error": 0.062, "cells": 126, "mean_from_the_stack_with_no_layer": 0.007}, "r2SCAN": {"vacuum_step_hafnia_less_silica_eV": -1.284, "slab_gap_eV": 3.729, "highest_filled_state_shares": {"O": 0.96, "Si": 0.0, "Hf": 0.04, "Nb": 0.0, "Y": 0.0}, "lowest_empty_state_shares": {"O": 0.33, "Si": 0.01, "Hf": 0.03, "Nb": 0.59, "Y": 0.04}, "threshold_shift_V": -0.286, "largest_force_left_eV_per_angstrom": 0.496, "dopants": {"Nb": {"effective_coordination_number": 4.52, "oxygen_bond_angstrom": 1.921, "share_of_its_oxygens_on_Si": 0.24, "share_of_its_oxygens_on_Hf": 0.44}, "Y": {"effective_coordination_number": 5.83, "oxygen_bond_angstrom": 2.283, "share_of_its_oxygens_on_Si": 0.23, "share_of_its_oxygens_on_Hf": 0.38}}, "Si_O_Si_bridges": 45, "oxygens_on_one_Si": 6, "O_O_bonds": 0}, "structure_from_the_learned_potentials": {"cell_angstrom": [10.5, 10.5, 30.0], "elements": "O Si Si O O Si Si O O Si O O O O O O Si Si O O O O O Si O O O O O Si O O Si Si Si O O O O O Si O Si O O Si O Si O O O O O O Si Si Si O Si O Si O O O O O Si Si Si O O O O O O O Hf O O Hf Hf O Hf O Hf O O Hf O O O Hf O O Hf O Hf O O Hf O O O O Hf O O O Hf Hf O O O Hf O Hf O Hf O O O Hf O Hf O Hf O O O Hf O O Hf O O Hf O Hf O O O Hf O O O O O O O O O O Nb O O O O O Y Nb Nb Nb O O Nb O Nb O O Y", "tags": "01110110100100100000110011110000010110001101001101000110001101001101100012212112121121211212222111121122221221122221211121122112121112212211212211111111111111111111111111", "positions_angstrom": [[3.617, 1.126, 7.556], [0.071, 2.914, 11.064], [7.52, 10.484, 12.069], [8.134, 0.47, 10.625], [2.63, 7.328, 5.729], [8.177, 4.167, 12.357], [2.733, 1.646, 11.565], [6.095, 4.151, 5.966], [8.203, 7.917, 15.374], [1.507, 3.139, 6.352], [9.418, 0.23, 6.183], [1.904, 8.508, 10.024], [2.141, 4.634, 6.113], [0.182, 6.115, 6.175], [6.047, 2.718, 10.285], [10.441, 2.784, 6.019], [6.279, 2.517, 6.156], [1.749, 6.162, 6.505], [7.219, 9.412, 7.034], [8.988, 1.961, 8.106], [2.489, 0.078, 11.959], [0.27, 5.948, 13.368], [2.459, 2.173, 5.455], [8.832, 9.543, 7.135], [6.636, 3.577, 12.594], [4.18, 8.809, 11.019], [10.364, 6.983, 11.067], [1.561, 4.612, 18.991], [9.32, 8.074, 6.739], [2.61, 7.685, 8.825], [4.846, 8.746, 6.496], [6.202, 2.205, 7.755], [6.778, 5.261, 6.956], [6.273, 7.574, 12.726], [9.443, 6.507, 7.111], [10.417, 1.58, 10.137], [6.335, 1.076, 12.42], [1.699, 2.822, 7.947], [9.465, 6.393, 8.742], [7.808, 2.2, 5.704], [0.434, 7.348, 12.556], [5.731, 6.846, 11.323], [3.26, 8.761, 6.272], [5.109, 7.717, 13.87], [5.09, 1.649, 5.44], [9.194, 1.832, 6.481], [2.907, 1.543, 9.975], [2.611, 9.05, 11.387], [9.324, 9.931, 8.634], [7.486, 6.69, 13.268], [3.969, 6.852, 9.138], [2.619, 8.9, 7.75], [6.53, 4.688, 8.456], [1.865, 8.091, 12.454], [5.707, 2.454, 11.834], [3.077, 2.262, 8.583], [6.088, 8.315, 7.402], [6.265, 6.781, 6.912], [9.702, 5.738, 10.252], [0.132, 4.361, 10.27], [3.602, 1.123, 5.925], [4.109, 2.354, 12.139], [8.343, 5.433, 6.612], [1.749, 6.509, 8.113], [8.371, 5.222, 11.107], [6.872, 9.011, 12.13], [5.746, 3.326, 8.833], [9.17, 0.872, 9.38], [5.011, 7.681, 10.153], [5.972, 8.356, 9.035], [3.092, 10.142, 5.422], [4.138, 3.494, 8.683], [6.783, 8.012, 19.006], [0.341, 7.92, 22.554], [0.389, 9.671, 24.509], [9.256, 7.869, 18.742], [1.755, 9.67, 23.034], [9.573, 1.028, 18.522], [10.388, 9.518, 16.343], [7.004, 2.663, 23.053], [0.093, 7.906, 20.418], [5.593, 0.918, 22.564], [8.07, 2.652, 19.289], [4.202, 2.559, 20.23], [9.596, 4.414, 24.145], [4.017, 7.966, 19.069], [8.448, 9.667, 24.574], [0.109, 4.461, 20.417], [9.915, 6.128, 16.016], [8.115, 4.413, 22.766], [4.378, 0.241, 18.559], [7.004, 6.164, 23.052], [3.191, 9.668, 24.569], [8.45, 6.167, 24.574], [1.755, 2.669, 23.032], [6.794, 9.676, 20.877], [5.416, 7.877, 20.49], [6.771, 6.112, 20.791], [7.003, 5.922, 17.315], [7.007, 9.665, 23.048], [1.476, 9.671, 20.935], [4.24, 9.728, 20.889], [5.634, 2.663, 24.525], [5.588, 4.413, 22.566], [1.754, 6.17, 23.034], [2.87, 7.92, 22.75], [1.109, 2.713, 17.311], [8.119, 7.915, 22.761], [9.594, 7.916, 24.144], [5.286, 4.323, 20.455], [4.249, 6.078, 20.691], [5.59, 7.909, 22.566], [8.449, 2.663, 24.578], [9.596, 0.916, 24.143], [5.635, 6.162, 24.525], [2.883, 9.599, 19.422], [0.339, 4.418, 22.553], [5.43, 0.871, 20.369], [9.144, 4.401, 18.915], [6.606, 4.092, 18.966], [0.391, 2.669, 24.51], [2.628, 2.881, 18.774], [6.737, 2.603, 20.932], [4.337, 4.417, 24.147], [5.634, 9.666, 24.515], [2.862, 6.253, 19.138], [1.503, 6.288, 20.864], [2.872, 0.917, 22.748], [4.792, 5.594, 15.769], [4.337, 7.916, 24.147], [4.162, 4.646, 18.576], [6.975, 0.903, 18.963], [0.259, 0.959, 20.409], [2.868, 4.422, 22.75], [0.39, 6.167, 24.511], [8.014, 9.613, 19.176], [0.343, 0.923, 22.552], [4.339, 0.916, 24.145], [9.47, 2.591, 20.691], [1.48, 2.698, 20.779], [8.121, 0.916, 22.758], [8.015, 6.215, 19.102], [3.192, 2.668, 24.561], [3.192, 6.17, 24.566], [9.919, 8.191, 13.553], [8.581, 4.511, 13.899], [9.484, 6.198, 20.649], [1.459, 2.61, 11.887], [6.668, 3.259, 16.328], [1.743, 0.825, 18.951], [1.455, 8.052, 18.872], [5.154, 1.046, 15.217], [5.715, 4.643, 17.075], [9.218, 2.948, 11.981], [2.176, 0.449, 16.206], [2.861, 6.656, 17.139], [8.434, 0.155, 13.428], [2.325, 7.74, 14.948], [7.231, 1.744, 14.902], [8.916, 9.547, 15.099], [0.369, 1.119, 16.881], [9.118, 6.324, 14.38], [7.641, 10.419, 16.07], [4.361, 9.055, 16.391], [4.028, 0.615, 16.57], [3.852, 2.4, 17.242], [3.995, 7.458, 15.523], [9.672, 1.504, 15.587], [9.484, 9.741, 20.522], [0.919, 7.535, 16.657]]}, "structure_after_r2SCAN": {"cell_angstrom": [10.5, 10.5, 30.0], "elements": "O Si Si O O Si Si O O Si O O O O O O Si Si O O O O O Si O O O O O Si O O Si Si Si O O O O O Si O Si O O Si O Si O O O O O O Si Si Si O Si O Si O O O O O Si Si Si O O O O O O O Hf O O Hf Hf O Hf O Hf O O Hf O O O Hf O O Hf O Hf O O Hf O O O O Hf O O O Hf Hf O O O Hf O Hf O Hf O O O Hf O Hf O Hf O O O Hf O O Hf O O Hf O Hf O O O Hf O O O O O O O O O O Nb O O O O O Y Nb Nb Nb O O Nb O Nb O O Y", "tags": "01110110100100100000110011110000010110001101001101000110001101001101100012212112121121211212222111121122221221122221211121122112121112212211212211111111111111111111111111", "positions_angstrom": [[3.617, 1.126, 7.556], [0.155, 2.899, 11.065], [7.611, 10.524, 11.884], [8.186, 0.66, 10.518], [2.63, 7.328, 5.729], [8.268, 4.188, 12.351], [2.789, 1.598, 11.577], [6.095, 4.151, 5.966], [8.536, 8.305, 15.268], [1.507, 3.139, 6.352], [9.418, 0.23, 6.183], [1.916, 8.548, 9.999], [2.141, 4.634, 6.113], [0.182, 6.115, 6.175], [6.05, 2.816, 10.31], [10.441, 2.784, 6.019], [6.279, 2.517, 6.156], [1.749, 6.162, 6.505], [7.219, 9.412, 7.034], [8.988, 1.961, 8.106], [2.498, 0.024, 11.96], [0.25, 5.903, 13.372], [2.459, 2.173, 5.455], [8.832, 9.543, 7.135], [6.825, 3.339, 12.621], [4.22, 8.78, 11.014], [10.405, 6.912, 11.02], [2.409, 5.074, 18.364], [9.32, 8.074, 6.739], [2.61, 7.685, 8.825], [4.846, 8.746, 6.496], [6.202, 2.205, 7.755], [6.778, 5.261, 6.956], [6.58, 7.697, 12.553], [9.443, 6.507, 7.111], [10.504, 1.59, 10.109], [6.219, 0.831, 12.084], [1.699, 2.822, 7.947], [9.465, 6.393, 8.742], [7.808, 2.2, 5.704], [0.512, 7.234, 12.487], [5.859, 6.878, 11.3], [3.26, 8.761, 6.272], [5.533, 8.227, 13.675], [5.09, 1.649, 5.44], [9.194, 1.832, 6.481], [2.948, 1.53, 9.98], [2.652, 9.002, 11.376], [9.324, 9.931, 8.634], [7.715, 6.811, 13.24], [3.969, 6.852, 9.138], [2.619, 8.9, 7.75], [6.53, 4.688, 8.456], [1.985, 7.867, 12.328], [5.754, 2.342, 11.815], [3.077, 2.262, 8.583], [6.088, 8.315, 7.402], [6.265, 6.781, 6.912], [9.721, 5.694, 10.211], [0.154, 4.325, 10.234], [3.602, 1.123, 5.925], [4.157, 2.307, 12.167], [8.343, 5.433, 6.612], [1.749, 6.509, 8.113], [8.386, 5.182, 11.069], [7.301, 8.959, 11.799], [5.746, 3.326, 8.833], [9.256, 0.901, 9.332], [5.037, 7.659, 10.145], [5.972, 8.356, 9.035], [3.092, 10.142, 5.422], [4.138, 3.494, 8.683], [7.684, 8.444, 18.154], [1.225, 8.407, 21.807], [1.273, 10.159, 23.762], [10.181, 8.41, 17.933], [2.639, 10.157, 22.287], [10.354, 1.501, 17.843], [11.116, 9.96, 15.619], [7.888, 3.15, 22.306], [0.911, 8.445, 19.707], [6.477, 1.405, 21.817], [8.901, 3.156, 18.586], [5.056, 3.095, 19.548], [10.48, 4.901, 23.398], [4.932, 8.332, 18.319], [9.332, 10.154, 23.827], [0.909, 4.915, 19.699], [10.348, 6.506, 15.982], [8.999, 4.9, 22.019], [5.158, 0.952, 17.872], [7.888, 6.651, 22.305], [4.075, 10.155, 23.821], [9.334, 6.654, 23.827], [2.639, 3.156, 22.284], [7.647, 10.118, 20.084], [6.367, 8.357, 19.726], [7.674, 6.645, 20.031], [7.9, 6.09, 16.29], [7.891, 10.152, 22.301], [2.371, 10.18, 20.153], [5.11, 10.177, 20.056], [6.518, 3.15, 23.778], [6.472, 4.9, 21.819], [2.638, 6.657, 22.287], [3.754, 8.407, 22.003], [1.782, 3.243, 16.723], [9.002, 8.402, 22.014], [10.478, 8.403, 23.397], [6.168, 4.855, 19.774], [5.107, 6.574, 20.079], [6.474, 8.396, 21.818], [9.333, 3.15, 23.831], [10.48, 1.404, 23.396], [6.519, 6.649, 23.778], [3.799, 10.038, 18.55], [1.222, 4.906, 21.806], [6.249, 1.38, 19.658], [10.011, 4.836, 18.171], [7.492, 4.784, 18.271], [1.275, 3.156, 23.763], [3.434, 3.352, 18.126], [7.588, 3.172, 20.205], [5.221, 4.904, 23.399], [6.517, 10.153, 23.768], [3.668, 6.722, 18.609], [2.326, 6.765, 20.193], [3.756, 1.405, 22.001], [5.405, 6.048, 15.299], [5.221, 8.403, 23.399], [4.971, 5.124, 17.967], [7.779, 1.452, 18.337], [1.097, 1.388, 19.633], [3.752, 4.909, 22.003], [1.274, 6.654, 23.764], [8.844, 10.163, 18.278], [1.227, 1.41, 21.805], [5.222, 1.403, 23.398], [10.319, 3.064, 19.97], [2.339, 3.102, 20.018], [9.005, 1.403, 22.011], [8.932, 6.678, 18.189], [4.076, 3.156, 23.814], [4.076, 6.657, 23.818], [10.139, 8.243, 13.448], [8.583, 4.559, 13.91], [10.334, 6.697, 19.782], [1.532, 2.591, 11.888], [7.153, 3.404, 16.044], [2.527, 1.218, 18.064], [2.326, 8.486, 18.24], [5.974, 1.263, 14.744], [6.348, 4.99, 16.464], [9.356, 2.972, 12.068], [2.827, 1.228, 15.223], [3.401, 6.943, 16.573], [8.561, 0.302, 13.212], [2.866, 8.256, 14.53], [8.077, 2.218, 14.589], [9.412, 9.803, 14.774], [1.153, 1.662, 16.155], [9.202, 6.472, 14.517], [8.518, 10.734, 16.111], [4.369, 9.67, 16.255], [4.639, 1.197, 15.906], [4.509, 3.02, 16.449], [4.434, 7.971, 15.265], [10.3, 1.998, 14.977], [10.316, 10.226, 19.737], [1.419, 7.95, 16.234]]}, "run_times": ["melt and quench of 2 cells with the learned potential PET-MAD, 64 runs (170 atoms): 3,307 to 7,091 s each on 4 vCPUs (AMD EPYC, Intel Xeon).", "r²SCAN relaxation, 127 runs (170 atoms): 112 to 1,051 s each on 16 vCPUs (AMD EPYC, Intel Xeon).", "HSE06 single point, 4 runs (170 atoms): 429 to 949 s each on 16 vCPUs (AMD EPYC, Intel Xeon)."]}